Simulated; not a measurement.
{"formula": "LiAlH4", "space_group": "P2_1/c", "property": "relaxed structure and formation energy", "method": {"name": "r²SCAN", "program": "dft", "known_error": "On compounds other than oxides and halides in our tests, it missed measured formation enthalpies by 0.06 eV per atom and volumes by 1.6% on average. Its competing phases and elements may have used any of our builds. Put on one zero, their energies agreed within 0.13 meV per atom in nine of ten, but about one magnetic run in fifty ended in another state."}, "notes": ["A learned potential took the relaxation's first steps, and DFT finished it. No distortion of lower symmetry was looked for, except any that an order of spins or orbitals brings, so the crystal may be unstable against one.", "The hull is built from a list of measured and predicted phases of these elements, in the same method. Most of those were relaxed by a learned potential and then loosely by DFT, which in a few left the potential's cell as it was.", "The formation energy leaves out zero-point energy, which matters with so much hydrogen.", "A label such as H1 counts that element's sites, in the structure's order.", "The formation energy is relative to bcc Li, fcc Al and H₂ molecules.", "A real form can lie above another if it is made at high pressure or temperature. DFT can also misrank two forms, as r²SCAN puts rutile above anatase, and hcp Co above bcc.", "The gap in r²SCAN is typically 20 to 30% too narrow, by our tests."], "structure": {"cell": {"a": 4.81, "b": 7.787, "c": 7.768, "beta": 112.1}, "sites": [["Li", "4e", 0.0745, 0.0357, 0.3263], ["Al", "4e", 0.3586, 0.7017, 0.5684], ["H", "4e", 0.1424, 0.6287, 0.0222], ["H", "4e", 0.2571, 0.5817, 0.3857], ["H", "4e", 0.2982, 0.2365, 0.373], ["H", "4e", 0.3217, 0.599, 0.7391]], "relaxed_in": "r²SCAN", "before_relaxation": {"source": "a measured one, of the deuterated compound, from the Crystallography Open Database", "space_group": "P2_1/c", "cell": {"a": 4.825, "b": 7.804, "c": 7.897, "beta": 112.27}, "sites": [["Li", "4e", 0.0601, 0.0343, 0.3236], ["Al", "4e", 0.3572, 0.7013, 0.5689], ["H", "4e", 0.1474, 0.6274, 0.0231], ["H", "4e", 0.2616, 0.584, 0.3859], ["H", "4e", 0.3024, 0.2356, 0.3689], ["H", "4e", 0.3098, 0.5933, 0.729]]}}, "values": {"formation_energy_eV_per_atom": -0.199, "energy_above_hull_meV_per_atom": 28, "cohesive_energy_eV_per_atom": 2.62, "band_gap_eV": 5.14, "gap_is_direct": false, "least_direct_gap_eV": 5.41, "density_g_per_cm3": 0.94, "volume_Å3_per_atom": 11.23, "magnetic_order": "none", "dimensions_of_bonding": 3, "is_polar": false, "nearest_neighbours_Å": {"Al–H": 1.61, "Li–H": 1.85}, "neighbours": {"Li": "5 H at 1.85 to 1.98 Å", "Al": "4 H (3 at 1.61 and 1 at 1.64 Å) [AlH₄ tetrahedron]", "H1": "1 Al at 1.64 Å and 2 Li at 1.92 and 1.98 Å", "H2": "1 Al at 1.61 Å and 1 Li at 1.85 Å", "H3": "1 Al at 1.61 Å and 1 Li at 1.86 Å", "H4": "1 Al at 1.61 Å and 1 Li at 1.89 Å"}, "shortest_distances_of_other_pairs_Å": {"Li–Li": 3.09, "Li–Al": 3.2, "Al–Al": 3.73}, "lowest_mixture_of_other_formulas": [{"formula": "Li3AlH6", "space_group": "R-3", "share_of_atoms": 0.556, "formation_energy_eV_per_atom": -0.34, "structure_is_from": "the Materials Project"}, {"formula": "AlH3", "space_group": "R-3c", "share_of_atoms": 0.444, "formation_energy_eV_per_atom": -0.068, "structure_is_from": "the Materials Project"}], "energy_above_that_mixture_meV_per_atom": 20}, "measured": ["Measured at an unlisted temperature: a = 4.825 Å, b = 7.804 Å, c = 7.897 Å and β = 112.27° (Hauback et al., Journal of Alloys and Compounds 346, 184, 2002; COD 1531353). That crystal had deuterium in place of hydrogen. The relaxed volume is 2.0% smaller. In the measured cell, the relaxed fractional coordinates put every atom within 0.09 Å of its measured place.", "The measured enthalpy of formation is −0.205 eV per atom, taken here to be of the form with space group P2_1/c (quoted by Suárez-Alcántara et al., Materials, 2019).", "The measured heat capacity is 13.87 J/(K·mol of atoms), at 298.15 K (quoted by the CRC Handbook of Chemistry and Physics, 2000).", "The measured standard entropy is 13.12 J/(K·mol of atoms), at 298 K (quoted by the CRC Handbook of Chemistry and Physics, 2000).", "The measured quadrupole coupling of its Al atoms is 3.9 MHz, for ²⁷Al (quoted by Zibrowius and Felderhoff, arXiv:1902.08540, 2019).", "A measured enthalpy of formation is usually for about 298 K, and from the elements in their standard states. It includes zero-point motion and the heat that the compound and its elements take up from 0 K, which a calculated formation energy leaves out.", "Measured: cohesive energy 1472.7 kJ/mol (298.15 K, atomisation enthalpy at 298 K).", "Measured: cohesive energy 1472.7 kJ/mol, or 2.5439 eV per atom (298 K).", "Measured: cohesive energy 1472.7 kJ/mol (298 K).", "Measured: density 0.917 g/cm³ (relative density).", "Measured: density 917 kg/m³ (298 K).", "Measured: density 0.917 g/cm³ (monoclinic).", "Measured: formation enthalpy -116.3 kJ/mol, or -0.2009 eV/atom (298.15 K).", "Measured: formation enthalpy -116.3 kJ/mol (298.15 K).", "Measured: formation enthalpy -117 kJ/mol, or -0.202 eV/atom (monoclinic, 298.15 K).", "Measured: volume 11.47 Å³/atom (diffraction)."], "notes_on_the_results": {"notes": ["Through its 5 H, Li shares an edge with 1 Li, and corners with 5 Al. Through its 4 H, Al shares corners with 5 Li.", "The crystal lies 28 meV per atom above another structure of this formula, one from our own calculations in space group P2_1/c too but with its atoms arranged differently. That structure has a formation energy of −0.227 eV per atom and 8.5 Å³ per atom, and is listed with 12 atoms in its primitive cell. On its own mesh of k-points, that structure's gap is 4.2 eV in r²SCAN.", "The relaxed crystal is itself among the listed phases, one from the Materials Project, and the Materials Project or the COD lists a sample in its space group.", "No moments survive from a start with parallel spins.", "The band gap is indirect, from a point near k = (0.21, 0, −0.08) to the zone-boundary point k = (0.5, 0.5, 0). The least direct gap lies at the zone-boundary point k = (0.5, 0, 0). Here k is in the reciprocal axes of the conventional cell."]}, "run_times": {"relaxation_and_ground_state": ["r²SCAN single point, 2 runs (24 atoms): 11 s (45 k-points, spin-polarised) and 11 s (144 k-points) on 4 vCPUs (AMD EPYC).", "r²SCAN relaxation (24 atoms, 45 k-points, 7 steps): 9 s on 16 vCPUs (AMD EPYC).", "r²SCAN single point with band energies (24 atoms, 45 k-points, bands at 105 k-points): 3 s on 16 vCPUs (Intel Xeon 6975P-C).", "r²SCAN single point with band energies (24 atoms, 45 k-points, bands at 40 k-points): 7 s on 4 vCPUs (AMD EPYC 9R45).", "Together these used 5.1 vCPU-minutes."]}}